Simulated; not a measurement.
{"formula": "Ba4Bi2As", "space_group": "C2/m", "property": "Bader charges", "method": {"name": "r²SCAN+rVV10, with Bader's analysis of the density", "program": "our DFT code", "known_error": "In our tests on over 100 crystals, our DFT code's and VASP's mean charges of an element differed by 0.01 e in the median, and by about 0.3 e at most, in perchlorates, where our DFT code's match a calculation with all the electrons."}, "notes": ["A Bader charge is not an oxidation state: in a salt it's usually smaller, and in an alloy it also counts how the atoms share the space.", "Our own script averages the atoms' charges, and gives any maximum of the density on a bond between two like atoms of a non-metal or metalloid to those atoms.", "The values leave out spin–orbit coupling.", "The remaining notes are on the crystal's structure and ground state.", "The ground state leaves out spin–orbit coupling, which may narrow or close its gap.", "Without spin–orbit coupling, the gap in r²SCAN+rVV10 of a compound of Pb, Bi or Po can be far wider than the real one, as it is in PbTe and Bi₂Te₃.", "r²SCAN+rVV10 can choose the wrong magnetic order, or give one to a crystal that really has none."], "values": {"mean_charges_e": {"Ba": 1.23, "Bi": -1.56, "As": -1.8}, "mean_basin_volumes_Å3": {"Ba": 31.8, "Bi": 56.2, "As": 44.7}}, "structure": {"cell": {"a": 12.903, "b": 5.101, "c": 9.687, "beta": 116.79}, "sites": [["Ba", "4i", 0.0777, 0, 0.3686], ["Ba", "4i", 0.3238, 0, 0.9311], ["Bi", "4i", 0.3542, 0, 0.3337], ["As", "2a", 0, 0, 0]], "relaxed_in": "r²SCAN+rVV10", "starting_structure": "a calculated one from the Alexandria database"}, "ground_state": {"method": "r²SCAN+rVV10", "program": "our DFT code", "energy_above_hull_meV_per_atom": 74, "magnetic_order": "antiferromagnetic"}, "run_times": {"this_property": ["Our DFT code, r²SCAN+rVV10 single point with Bader charges (14 atoms, 192 k-points, spin-polarised): 81 s on 16 vCPUs (AMD EPYC)."]}}